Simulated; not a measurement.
{"formula": "Ti6MnAl2", "space_group": "P-62m", "property": "magnetocrystalline anisotropy and orbital moments", "method": {"name": "r²SCAN with spin–orbit coupling, in the projected form, by second variation, summed by tetrahedra, without the spins' canting", "program": "dft", "known_error": "On 20 ferromagnetic metals in our tests, given their measured structures and orders, it had the measured easy direction for 16 and the anisotropy constant within a factor of two for 10, but another order can reverse its sign. r²SCAN has no unique form for spins that can tilt. On 60 random magnets with small cells, in the DFT code but with smearing, older PAW data and coarser k-meshes, the spin–orbit part in its multicollinear form, which we trust less, differed from the projected form's by a median of 21%, and had the other sign for 6."}, "notes": ["The anisotropy is for 0 K, and includes the dipolar energy. We haven't tested the orbital moments against measurements.", "An element's sites are numbered as they come in the structure.", "The remaining notes are on the crystal's structure and ground state.", "r²SCAN can give a metal moments that are too large, or that the real one lacks, and can choose the wrong order."], "caution": "The crystal's structure or ground state is in some doubt; see the notes after the results.", "values": {"anisotropy_constant_MJ_per_m3": -0.026, "anisotropy_energy_meV_per_magnetic_atom": -0.024, "easy_plane_at_right_angles_to": "c", "direction_is_clear_of_the_k_point_error": true, "orbital_moments_μB": {"spins along c": {"Ti1": -0.011, "Mn": 0.009}, "spins along [210]": {"Ti1": -0.009, "Mn": 0.006}}}, "structure": {"cell": {"a": 7.492, "c": 3.05}, "sites": [["Ti", "3f", 0.3741, 0, 0], ["Ti", "3g", 0.7366, 0, 0.5], ["Mn", "1a", 0, 0, 0], ["Al", "2d", "1/3", "2/3", 0.5]], "relaxed_in": "r²SCAN", "starting_structure": "a calculated one from the Alexandria database"}, "ground_state": {"method": "r²SCAN", "program": "dft", "energy_above_hull_meV_per_atom": 83, "magnetic_order": "antiferromagnetic"}, "notes_on_the_results": {"notes": ["In the calculated order, spins are opposed in all of the Mn–Mn pairs at 3.05 Å. The real crystal's pattern can be another.", "Spin–orbit coupling is added to the collinear state by second variation. In r²SCAN the spin moments within atomic spheres are Ti1 ±0.76 and ±0.48; Mn ±2.25 μB. The magnetic atoms are taken to be those of Mn.", "The spins lie in the plane at right angles to c. Along c they cost 0.0242 meV per magnetic atom more, so K = −0.0262 MJ/m³, to within about 0.0018 from the k-points and how they are summed. The order has less symmetry than the crystal, and this is for the domain whose spins are reversed by the shortest step along [110] and kept by that along b.", "In meV per magnetic atom, the energy along [210] less that along c is made of −0.0137 from spin–orbit coupling in second variation with smearing, −0.0032 from removing the smearing and −0.0072 from the dipolar fields between the atoms (without a sample's shape). Half the change in each element's spin–orbit energy is Ti +0.0033, Mn −0.0179, Al +0.0007. That splits what two elements cause together equally between them, and would add up to the first part if second order were exact.", "Orbital moments are means over a site's atoms, projected on orthogonalised (Löwdin) atomic orbitals, in second variation, and positive where parallel to the atom's spin.", "The dipolar part is summed over the spin density of the run without spin–orbit coupling. It leaves out each atom's field on itself, taking an atom to be all the points that lie nearest to it. With touching spheres as the atoms, it would be −0.0059 meV per magnetic atom, in place of −0.0072.", "In its projected form, r²SCAN sees the spin density only along the direction that is being tested, so a tilt of the spins away from that direction has no exchange field. Symmetry lets the spins cant when they lie along some of these directions. The projected form leaves out the energy of that canting, which can exceed the whole anisotropy, and reverse its sign.", "The finest k-mesh has 1,080 points. The directions' energies are summed on it by tetrahedra, which have no smearing but converge more slowly with the k-mesh. The density, the spin and orbital moments and the elements' shares have a Gaussian smearing of 0.1 eV. The PAW data and the cutoff, of 528 eV, are the defaults of the DFT code.", "The remaining notes are on the crystal's structure and ground state.", "A non-collinear magnetic order, of which none was calculated, is likely to be lower.", "In its magnetic order, a distortion shifts atoms by up to 0.01 Å, which is averaged out in the structure that is given."]}, "run_times": {"this_property": ["r²SCAN single point (18 atoms, 135 k-points, spin-polarised): 76 s on 8 vCPUs (Intel Xeon).", "NumPy and SciPy, dipolar sum over the spin density: 12 s on 8 vCPUs (Intel Xeon).", "r²SCAN single point with force-theorem magnetic anisotropy, continued from the converged state (18 atoms, 135 k-points, 1,080-point k-mesh for the non-self-consistent bands, spin-polarised): 8.6 min on 8 vCPUs (Intel Xeon).", "Together these used 80 vCPU-minutes."]}}